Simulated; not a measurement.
{"series": "Ions by the loss of X from BHX2, in the gas", "what_changes": "the ligand X", "about": "These values are gathered from the members' own records, and the series may have further members that aren't given here. A pair of members is compared in the methods that have both. The methods disagree on it if two put it in opposite orders, each by more than any stated margin, and it's otherwise too close to tell if one is within that margin. Signs are counted likewise. A percentage is null where the mean size is within the margin. Agreement between methods doesn't show that they're right.", "quantities": [{"quantity": "the threshold at 0 K of dissociative attachment, with the electron on what is lost, in eV"}, {"quantity": "the threshold at 0 K of dissociative ionisation, in eV", "methods_and_checks": ["A threshold is the least energy that an electron has to bring for the parts at rest, with no barrier or resonance calculated, and a negative one means that the step gives out energy. Single points in PySCF, in a triple-zeta basis with diffuse functions (quadruple zeta for CCSD(T)), on ωB97X-D3(BJ) structures, with a shared spin–orbit shift and, unless the value is vertical, zero-point energy. A member may never have been made. Each ion has the lowest form that any start reached. Other isomers weren't searched for, and may lie lower. The check that follows covers only the members that are marked as within it. On 16 measured thresholds of dissociative ionisation (of halomethanes, three hydrides and three carbonyls), ωB97M-V is off by a mean of 0.25 eV (2.1%), which passes the limit of 3% that was set beforehand, as do its trends."], "members": [{"member": "e⁻ + BHMe2 → BHMe⁺ + CH3 + 2 e⁻ (X = Me)", "ωB97M-V": 11.37, "PBE0-D3(BJ)": 11.43, "r²SCAN-D4": 11.27, "B2GP-PLYP-D3(BJ)": 11.31, "CCSD(T)": 11.4}, {"member": "e⁻ + BHEt2 → BHEt⁺ + C2H5 + 2 e⁻ (X = Et)", "ωB97M-V": 11.07, "PBE0-D3(BJ)": 11.08, "r²SCAN-D4": 10.93, "B2GP-PLYP-D3(BJ)": 10.99, "CCSD(T)": 11.14}, {"member": "e⁻ + BH(iPr)2 → BH(iPr)⁺ (rearranged) + iPr + 2 e⁻ (X = iPr, isopropyl)", "note": "BH(iPr)⁺ has 1 new B–C contact at a bonding distance (1.75 Å). So this value isn't comparable with an intact ion's.", "ωB97M-V": 10.66, "PBE0-D3(BJ)": 10.59, "r²SCAN-D4": 10.4, "B2GP-PLYP-D3(BJ)": 10.67, "CCSD(T)": 10.84}, {"member": "e⁻ + BH(tBu)2 → BH(tBu)⁺ (rearranged) + tBu + 2 e⁻ (X = tBu, tert-butyl)", "note": "BH(tBu)⁺ has 1 stretched or broken C–C bond (2.72 Å) and 1 new B–C contact at a bonding distance (1.55 Å). So this value isn't comparable with an intact ion's."}, {"member": "e⁻ + BHF2 → BHF⁺ + F + 2 e⁻ (X = F)", "ωB97M-V": 15.27, "PBE0-D3(BJ)": 15.33, "r²SCAN-D4": 15.41, "B2GP-PLYP-D3(BJ)": 15.28, "CCSD(T)": 15.32}, {"member": "e⁻ + BHCl2 → BHCl⁺ + Cl + 2 e⁻ (X = Cl)", "ωB97M-V": 12.73, "PBE0-D3(BJ)": 12.87, "r²SCAN-D4": 12.87, "B2GP-PLYP-D3(BJ)": 12.67, "CCSD(T)": 12.72}, {"member": "e⁻ + BHBr2 → BHBr⁺ + Br + 2 e⁻ (X = Br)", "ωB97M-V": 11.75, "PBE0-D3(BJ)": 11.97, "r²SCAN-D4": 11.98, "B2GP-PLYP-D3(BJ)": 11.76, "CCSD(T)": 11.79}, {"member": "e⁻ + BHI2 → BHI⁺ + I + 2 e⁻ (X = I)", "ωB97M-V": 10.73, "PBE0-D3(BJ)": 10.97, "r²SCAN-D4": 10.91, "B2GP-PLYP-D3(BJ)": 10.73, "CCSD(T)": 10.71}, {"member": "e⁻ + BH(NH2)2 → BH(NH2)⁺ + NH2 + 2 e⁻ (X = NH2, amido)", "ωB97M-V": 12.36, "PBE0-D3(BJ)": 12.43, "r²SCAN-D4": 12.32, "B2GP-PLYP-D3(BJ)": 12.33, "CCSD(T)": 12.39}, {"member": "e⁻ + BH(NHMe)2 → BH(NHMe)⁺ + NHMe + 2 e⁻ (X = NHMe, methylamido)", "ωB97M-V": 11.8, "PBE0-D3(BJ)": 11.85, "r²SCAN-D4": 11.71, "B2GP-PLYP-D3(BJ)": 11.77, "CCSD(T)": 11.86}, {"member": "e⁻ + BH(NMe2)2 → BH(NMe2)⁺ + NMe2 + 2 e⁻ (X = NMe2, dimethylamido)", "ωB97M-V": 11.1, "PBE0-D3(BJ)": 11.12, "r²SCAN-D4": 10.98, "B2GP-PLYP-D3(BJ)": 11.06, "CCSD(T)": 11.19}, {"member": "e⁻ + BH(OH)2 → BH(OH)⁺ + OH + 2 e⁻ (X = OH, hydroxo)", "ωB97M-V": 13.22, "PBE0-D3(BJ)": 13.29, "r²SCAN-D4": 13.28, "B2GP-PLYP-D3(BJ)": 13.23, "CCSD(T)": 13.31}, {"member": "e⁻ + BH(OMe)2 → BH(OMe)⁺ + OCH3 + 2 e⁻ (X = OMe, methoxo)", "ωB97M-V": 12.04, "PBE0-D3(BJ)": 12.05, "r²SCAN-D4": 12.01, "B2GP-PLYP-D3(BJ)": 12.05, "CCSD(T)": 12.18}]}, {"quantity": "the threshold at 0 K of dissociative attachment, with the electron on what remains, in eV"}]}